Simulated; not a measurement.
{"formula": "RbCd(CO3)F", "space_group": "P-6c2", "property": "effective masses", "method": {"name": "r²SCAN without spin–orbit coupling or phonons, as the bare bands' conductivity masses, averaged over each edge's carriers at 300 K", "program": "The DFT code and BoltzTraP2 26.3.1", "known_error": "We have no test on bands as narrow as its holes', whose masses depend strongly on the functional, and whose real carriers often hop as small polarons, while in our tests the electrons' masses of 12 semiconductors were 8% off HSE06's."}, "notes": ["A carrier's mass is the harmonic mean over directions.", "The distance to the next band is the least at one k-point, among the states within 0.1 eV of the edge.", "The remaining notes are on the crystal's structure and ground state.", "The gap in r²SCAN is typically 20 to 30% too narrow, by our tests."], "caution": "Some of these results are doubtful; see the notes after them.", "structure": {"cell": {"a": 5.215, "c": 9.093}, "sites": [["Rb", "2a", 0, 0, 0], ["Cd", "2d", "1/3", "2/3", 0.25], ["C", "2f", "2/3", "1/3", 0.25], ["O", "6k", 0.3952, 0.1231, 0.25], ["F", "2c", "1/3", "2/3", 0]], "relaxed_in": "r²SCAN", "starting_structure": "a measured one from the Crystallography Open Database"}, "values": {"electron_mass_mₑ": 0.57, "electron_masses_by_direction_mₑ": {"in the ab plane": 0.54, "along c": 0.64}, "electron_density_of_states_mass_mₑ": 0.57, "effective_density_of_conduction_states_at_300_K_per_cm3": 1.1e+19, "conduction_bottom_at": "Γ", "distance_to_the_next_conduction_band_eV": 1.54, "hole_mass_mₑ": 7.6, "hole_masses_by_direction_mₑ": {"in the ab plane": 11, "along c": 4.8}, "hole_density_of_states_mass_mₑ": 28, "effective_density_of_valence_states_at_300_K_per_cm3": 3.7e+21, "valence_top_at": "Γ", "distance_to_the_next_valence_band_eV": 0.0}, "ground_state": {"method": "r²SCAN", "program": "dft", "energy_above_hull_meV_per_atom": 0, "magnetic_order": "none"}, "notes_on_the_results": {"notes": ["A check of the slopes at some points suggests that the interpolation makes the holes about 10% too light."]}, "run_times": {"this_property": ["r²SCAN single point with band energies (14 atoms, 75 k-points, bands at 30 k-points): 9 s on 4 vCPUs (AMD EPYC).", "r²SCAN single point with band energies, 4 runs (14 atoms, 75 k-points): from 13 s (bands at 170 k-points) to 18 s (bands at 320 k-points) on 16 vCPUs (AMD EPYC), summing to 59 s.", "BoltzTraP2, band interpolation and Boltzmann transport (14 atoms, 3 bands, 268 irreducible k-points): 4 s on 4 vCPUs (Intel Xeon).", "Together these used 17 vCPU-minutes."]}}